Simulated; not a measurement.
{"formula": "BiCuPdSe3", "space_group": "P2_12_12_1", "property": "point defect", "of": {"defect": "interstitial Se"}, "method": {"name": "r²SCAN supercell at one k-point, searched from several starting structures in PBEsol, corrected for its size, and set against HSE06's band edges", "program": "VASP 6.6.1, with our DFT code for the band edges and the permittivity, and pydefect 0.10.1 for the correction"}, "notes": ["Charges from +2 to −2 were calculated, in a supercell of 48 atoms whose images lie 9.5 Å apart. There, at one mean-value k-point, away from Γ, VASP relaxed 17 defect structures with PBEsol, and then, with r²SCAN, the best at each charge that the defect held. A relaxation stops, often at its first step in the second functional, once it is predicted to gain under 4 meV more in the first or 8 meV in the second, and that gain is counted. One that runs out of steps may have up to 50 meV left. The size correction (after Kumagai and Oba) uses a static permittivity of 29 to 35 by axis, from our DFT code's perturbation theory with r²SCAN. That functional gives this crystal a direct gap of only 0.53 eV, so the permittivity is a rough one, from a coarse k-mesh that avoids the points of high symmetry.", "The remaining notes are on the crystal's structure and ground state.", "r²SCAN puts Cu's and Ag's filled d levels too high, so such a compound's gap is typically 0.6 to 1.1 eV too narrow, and can close."], "caution": "Some of these results are doubtful; see the notes after them.", "values": {"host_band_gap_eV": 1.0, "stable_charges": [1, 0], "transition_levels": [{"charges": "+1/0", "above_valence_band_eV": 0.44, "below_conduction_band_eV": 0.56}], "formation_energy_with_fermi_level_at_valence_band_top_eV": {"+2": 1.78, "+1": 1.45, "0": 1.89, "-1": 3.46, "-2": 4.41}, "formation_energy_with_fermi_level_in_mid_gap_eV": 1.89, "growth_for_these_energies": {"favours_the_defect": "most", "chemical_potentials_from_elements_at_0_K_eV": {"Se": -0.16}, "in_equilibrium_with": ["solid Bi₂Se₃ from the Materials Project", "solid CuSe from our own calculations", "solid PdSe₂ from the Materials Project"]}, "opposite_growth": {"chemical_potentials_from_elements_at_0_K_eV": {"Se": -0.5}, "in_equilibrium_with": ["elemental Cu", "solid BiPdSe from the Materials Project"], "adds_to_formation_energy_eV": 0.34}, "unpaired_electrons": {"+1": 1, "0": 0}, "capture_of_a_carrier": {"charge_before": 1, "captures": "electron", "zero_phonon_line_eV": 0.56, "relaxation_energy_eV": 0.34, "mean_phonon_energy_meV": null, "huang_rhys_factor": null, "classical_barrier_to_nonradiative_capture_eV": null, "emission_peak_if_radiative_eV": null, "emission_width_at_300_K_eV": null}}, "structure": {"cell": {"a": 5.125, "b": 8.054, "c": 13.437}, "sites": [["Bi", "4a", 0.0879, 0.1216, 0.1326], ["Cu", "4a", 0.0301, 0.1147, 0.4393], ["Pd", "4a", 0.0068, 0.6342, 0.7503], ["Se", "4a", 0.2284, 0.1331, 0.9124], ["Se", "4a", 0.2331, 0.6331, 0.9142], ["Se", "4a", 0.2463, 0.3822, 0.7026]], "relaxed_in": "r²SCAN", "starting_structure": "a measured one from the Crystallography Open Database"}, "ground_state": {"method": "r²SCAN", "program": "our DFT code", "energy_above_hull_meV_per_atom": 0, "magnetic_order": "none"}, "notes_on_the_results": {"notes": ["Aligned by the mean electrostatic potential, HSE06's valence-band top lies 0.43 eV below r²SCAN's, and its conduction-band bottom 0.09 eV above r²SCAN's, whose gap is 0.48 eV with the supercell's settings. These values leave out spin–orbit coupling, which narrows the ground state's gap by 0.09 eV. Unless it is said below, a deep level stays put while those edges move, so its depth changes by that edge's shift.", "No negative state was found to be stable in the gap (though the crossing (0/−2) lies only 0.26 eV inside the conduction band).", "At a charge of 0, it has 2 Se at 2.44 to 2.96 Å, 2 Cu at 2.53 to 2.88 Å, 1 Bi at 2.68 Å and 1 Pd at 2.92 Å, and one Bi atom has moved 0.9 Å away from it. At a charge of +1, with one unpaired electron and 36% of the atoms' spin on two Se and one Cu, it has 2 Se at 2.38 to 2.79 Å, 1 Cu at 2.71 Å and 1 Bi at 2.81 Å.", "At a charge of −2 it or the atoms near it can rearrange, but the best such structure that was found misses being stable by 0.51 eV where it comes nearest: it has 1 Bi at 2.62 Å, 2 Pd at 2.66 Å and 1 Se at 3.11 Å, and one Bi atom has moved 1.4 Å away from it.", "From its element at 0 K, whatever else that would form, it costs 0.16 eV less.", "At a charge of +1 the defect can capture an electron from the conduction-band bottom, which frees 0.56 eV. The atoms then rearrange, by 59.0 amu^½ Å in mass-weighted distance, and give 0.34 eV to phonons, so the emission peaks at 0.23 eV. Of that relaxation, 0.02 eV is the correction for the cell's size, mostly for the ions' polarisation beyond it. The motion and its forces are only those within the cell. An atom moves by 1.5 Å or more, so that distance is too long if a like site lies nearer. By the forces that set off that motion, the phonons' mean energy is 6 meV, and so the Huang–Rhys factor is 54. That makes the band 0.11 eV wide at half its height in the cold, and 0.31 eV at 300 K. The two states' parabolas cross 0.04 eV up, which is the classical barrier to capture without light. Any error in HSE06's gap passes into these energies. One pair of parabolas doesn't describe so long a move, so the phonons' energy, the Huang–Rhys factor and the barrier can't be trusted. By these energies so much of what the capture frees goes to phonons that it would hardly give light, so its peak and width are only for information. In our tests in GaN, this method's emission peaks were 0.15 to 0.9 eV too low.", "At a charge of +2, where it isn't stable, the last carriers may be the band's own, which only so small a cell holds near the defect. Each charge's spin was chosen at a k-point that splits degenerate levels, and in PBEsol unless another came close there, so a higher one may be the true one. Only its likeliest places were calculated, so a lower one may have been missed. Only the nearest neighbours are listed, so longer bonds may be left out.", "The remaining notes are on the crystal's structure and ground state.", "The ground state's band edges weren't searched for again with spin–orbit coupling, so its gap with that may be too wide."], "on_the_method": {"known_error": "This sort of defect wasn't checked systematically, but donors' levels deeper than 0.1 eV were 0.4 eV from measured ones on average, and anion vacancies' 0.6 eV; formation energies were 0.5 eV off for Schottky and Frenkel pairs, nearly all in halides, and a like calculation of neutral oxygen vacancies was 0.8 eV off."}}, "run_times": {"this_property": ["Our DFT code, HSE06 single point with band energies (24 atoms, 30 k-points, bands at 9 k-points): 12 min on 32 vCPUs (AMD EPYC).", "Our DFT code, r²SCAN single point with band energies (24 atoms, 54 k-points, bands at 4 k-points): 23 s on 16 vCPUs (AMD EPYC).", "Our DFT code, r²SCAN DFPT permittivity and Born charges with their ground state (24 atoms, 30 k-points): 36 min on 16 vCPUs (AMD EPYC).", "Our DFT code, r²SCAN DFPT Γ-point phonons with their ground state (24 atoms, 30 k-points): 6.2 h on 16 vCPUs (AMD EPYC).", "pydefect, finite-size charge corrections, 17 runs: 2 to 3 s each on 4 vCPUs (AMD EPYC), summing to 42 s.", "Its runs, timed or not, include those on the perfect crystal, and any on an element, but not those behind its hull of competing phases."]}}